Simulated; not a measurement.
{"property": "migration barrier of a dopant or an impurity", "host": "GeO2", "host_structure": "rutile", "guest": "Co", "defect": "interstitial Co", "charge": 2, "unpaired_electrons": 1, "choice_of_charge": "A rough first look in r²SCAN tried the charges +3, +2, +1 and 0, and set aside 0, for which it had no lowest form that held its carriers. This one was taken as the lowest of the rest over part of the gap. It needn't be the stable one at a given Fermi level.", "definition": "The highest point of the lowest path that was found on which the guest can travel without end in at least one direction, counted from the defect's lowest form (a form is a relaxed local minimum), at a fixed charge and spin. As for diffusion in equilibrium, the path needn't pass through that form, though a guest that starts there has to get out of it first. The guest may take a host atom's site while that atom stays beside it (within 3.3 Å for the lowest form, unless the path has a lower one, and about 4.7 Å on the way, or 0.3 Å more in the larger cell). It leaves out the energy to form the defect, and any trapping at others.", "method": "Plane-wave PAW DFT in our DFT code, on the host's r²SCAN lattice, with the supercell fixed and all atoms free. Forms were relaxed from many starts and joined by climbing-image elastic bands, in r²SCAN at 420 eV, in 96 sites with one mean-value k-point. The search then went on from its low forms and hops in 288 sites with one mean-value k-point. In all it took 112 relaxations and 79 bands in r²SCAN. r²SCAN's barrier is from single points on the deciding structures, at 520 eV with 2×2×2 k-points. HSE06's adds to each of those the change from r²SCAN to HSE06 in the 96-site cell, where both relaxed the forms and the bands. HSE06 had no search of its own. The number of unpaired electrons was held, and a path on which it changes could be lower. A charged cell has a uniform background, and no correction, which would nearly cancel in a barrier. There is no zero-point, thermal, spin–orbit or added dispersion term.", "known_errors": "Against measured barriers of interstitials, r²SCAN missed 13 in covalent semiconductors, mostly silicon, by 0.11 eV on average (at worst 0.75 too low); 5 of H, Li and He in TiO₂, SnO₂ and In₂O₃ by 0.42 eV on average (at worst 1.15 too low); and 10 loosely measured ones, most in nitrides, by 0.43 eV on average (at worst 1.15 too low). HSE06 did about as well. None was of a halogen or in HfO₂, ZrO₂ or Al₂O₃, and a measured barrier can include trapping or be along a harder direction. The search can miss a lower form or path. A second one, with other random starts and twice the effort, moved 3 of 97 barriers by over 0.1 eV. VASP, on the same structures, came within 0.02 eV of 18 r²SCAN barriers of closed-shell defects in hosts with a gap, on average, and 0.11 at worst.", "doubts": ["Some of these results are doubtful; see the notes after them."], "migration_barrier_eV": {"r2SCAN": 1.38, "HSE06": 1.29}, "r2SCAN_barrier_is_for_travel": "along [0 0 1]", "directions": {"about": "These are r²SCAN's as relaxed, and those by extent count from form A. Directions and planes are in the conventional cell, and stand for their equivalents, which together may span more dimensions than one path does. All but the lowest had a lighter search, and so are upper bounds.", "r2SCAN_barriers_by_extent_of_travel_eV": {"along [0 0 1]": 1.38, "in all three dimensions": 2.3}}, "path": {"about": "Structures and energies here are r²SCAN's as relaxed, before the final single points, and energies count from form A. A letter stands for all of a form's copies by symmetry, and a hop may be taken either way. Up to five of the lowest forms are listed, with those on the path. Other atoms than those named may lie well off their sites.", "forms": {"A": {"r2SCAN_energy_eV": 0.0, "is": "Co between the sites. Nearest to the guest are 2 O at 1.81 Å and 4 O at 2.05 to 2.06 Å."}}, "hops": [{"hop": 1, "between": ["A", "A"], "largest_moves": "Co by 1.4 Å", "r2SCAN_energies_along_it_eV": [0.0, 0.35, 1.38, 0.42, 0.0], "is_the_highest": true, "its_moments_or_occupations_change_on_the_way": true}], "a_sequence_of_hops_that_repeats": [1], "at_the_highest_saddle": "Nearest to the guest are 4 O at 1.87 to 1.89 Å."}, "other_spins_with_energies_over_this_lowest_form": [{"unpaired_electrons": 3, "lowest_form_eV": {"r2SCAN": 0.29, "HSE06": 0.0}, "top_of_its_path_eV": {"r2SCAN": 0.66, "HSE06": 0.41}}], "r2SCAN_as_relaxed_by_sites_in_the_supercell_eV": {"96": 1.36, "288": 1.38, "96, for the larger cell's form and saddle": 1.36}, "structures": {"about": "The cells are the host's r²SCAN ones. The atoms are those within 4.5 Å of the guest, in Å from it, as r²SCAN relaxed them. The saddle needn't lie beside the lowest form.", "space_group": "P4_2/mnm (136)", "conventional_cell_ang": [[4.41, 0.0, 0.0], [0.0, 4.41, 0.0], [0.0, 0.0, 2.87]], "supercell_ang": [[8.821, 8.821, 8.609], [8.821, -8.821, -8.609], [-8.821, 8.821, -8.609]], "lowest_form": ["Co 0.00 0.00 0.00", "O -0.92 -1.56 0.00", "O 0.92 1.56 0.00", "O 1.31 -0.83 1.35", "O -1.31 0.83 -1.36", "O -1.31 0.83 1.35", "O 1.31 -0.83 -1.36", "Ge 2.47 -0.06 0.00", "Ge -2.47 0.06 0.00", "Ge -0.01 -2.39 1.45", "Ge 0.01 2.39 1.45", "Ge -0.01 -2.38 -1.46", "Ge 0.01 2.39 -1.46", "O 0.89 -3.13 0.00", "O -0.89 3.13 0.00", "O 0.85 1.38 2.82", "O -0.85 -1.38 2.82", "O 0.85 1.38 -2.83", "O -0.85 -1.38 -2.83", "O 3.08 0.85 1.43", "O -3.08 -0.85 1.43", "O 3.08 0.85 -1.44", "O -3.08 -0.85 -1.44", "Ge 2.18 0.01 2.86", "Ge -2.18 -0.01 2.86", "Ge 2.18 0.01 -2.86", "Ge -2.18 -0.01 -2.86", "O 3.61 -1.42 0.00", "O -3.61 1.42 0.00", "O -1.36 -3.64 1.44", "O 1.36 3.64 1.44", "O 1.36 3.64 -1.44", "O -1.36 -3.64 -1.44", "O 0.88 -3.08 2.87", "O -0.88 3.08 2.87", "O -0.88 3.08 -2.88", "O 0.88 -3.08 -2.88"], "highest_saddle": ["Co 0.00 0.00 0.00", "O -1.47 0.93 -0.68", "O -0.91 -1.49 0.68", "O 1.50 -0.91 -0.67", "O 0.94 1.49 0.67", "Ge -0.03 -2.47 -0.75", "Ge -2.47 0.06 0.75", "Ge 2.49 -0.04 0.74", "Ge 0.07 2.49 -0.74", "O -0.82 -1.36 -2.08", "O -1.35 0.84 2.08", "O 1.37 -0.83 2.08", "O 0.85 1.37 -2.07", "Ge -2.25 0.00 -2.15", "Ge 0.02 -2.26 2.15", "Ge 0.01 2.27 2.15", "Ge 2.28 0.01 -2.15", "O -3.10 -0.86 -0.71", "O 0.88 -3.11 0.71", "O -0.85 3.12 0.71", "O 3.13 0.88 -0.71", "O -3.09 -0.86 2.17", "O 0.88 -3.09 -2.17", "O -0.85 3.11 -2.17", "O -0.83 -1.34 3.55", "O -1.33 0.85 -3.55", "O 1.36 -0.84 -3.55", "O 0.86 1.35 3.55", "O 3.11 0.87 2.17", "O -1.39 -3.64 -0.72", "O -3.64 1.41 0.72", "O 3.66 -1.39 0.72", "O 1.42 3.66 -0.72", "Ge -2.18 0.01 3.58", "Ge 0.01 -2.19 -3.58", "Ge 0.02 2.20 -3.58", "Ge 2.21 0.00 3.58", "O -3.57 1.37 -2.14", "O -1.34 -3.58 2.14", "O 1.37 3.59 2.14", "O 3.60 -1.35 -2.14"]}, "notes_on_the_results": {"doubts": ["By the program's test, r²SCAN's top is a crossing of two electronic states, and not a smooth saddle.", "If the spin changes on the way, to 3 unpaired electrons, the barrier in r²SCAN could be as low as 0.66 eV. The crossing between the spins wasn't calculated.", "If the spin changes on the way, to 3 unpaired electrons, the barrier in HSE06 could be as low as 0.41 eV. The crossing between the spins wasn't calculated."]}, "warnings_in_any_run_including_those_set_aside": {"cutoff_below_recommended": "The cutoff of 420 eV is below the recommended 500 eV.", "changed_orbitals": "An atom's p, d or f electrons moved to other orbitals or atoms between two SCF runs.", "changed_spin": "The magnetic moment of an atom or the cell changed by 0.3 Bohr magnetons between two SCF runs.", "lost_moment": "An atom or the cell lost its initial magnetic moment.", "neb_electronic_states": "The barrier may be based on energies from two different electronic states.", "band_order_not_read": "Two electronic states cross at the path's highest point.", "barrier_in_doubt": "The path is highest at an end point, so it has no barrier, to the accuracy of force_tolerance.", "neb_end_point": "The last end point is at least 0.147 eV higher than another geometry on the same side of the energy maximum, so the barrier from this end point is underestimated."}, "run_times": ["a first look at one charge, with several r²SCAN relaxations side by side, in our DFT code (97 atoms): 588 s on 16 vCPUs (AMD EPYC).", "a stretch of the search, which is many r²SCAN relaxations and elastic bands, in our DFT code, 5 runs (97 atoms): 975 to 6,524 s each on 16 vCPUs (AMD EPYC).", "r²SCAN single point, in our DFT code, 6 runs (97 atoms): 18 to 29 s each on 16 vCPUs (AMD EPYC).", "a stretch of the search, which is many r²SCAN relaxations and elastic bands, in our DFT code, 2 runs (289 atoms): 6,466 to 7,589 s each on 32 vCPUs (AMD EPYC, Intel Xeon).", "r²SCAN single point, at the higher cutoff and on the finer mesh, in our DFT code, 4 runs (289 atoms): 800 to 1,330 s each on 16 vCPUs (AMD EPYC).", "relaxations in r²SCAN and then in HSE06, in our DFT code, 2 runs (97 atoms): 301 to 334 s each on 16 vCPUs (AMD EPYC).", "elastic bands in r²SCAN and then in HSE06, with their ends' relaxations, in our DFT code, 2 runs (97 atoms): 689 to 1,677 s each on 16 vCPUs (AMD EPYC).", "HSE06 single point, in our DFT code, 2 runs (97 atoms): 130 to 194 s each on 16 vCPUs (AMD EPYC)."]}